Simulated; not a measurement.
{"formula": "HfSe3", "space_group": "P2_1/m", "property": "core-level binding energy in X-ray photoemission", "of": {"line": "Hf 4f7/2"}, "method": {"name": "HSE06 without the valence electrons' spin–orbit coupling, with a core electron taken out of one atom in a supercell of 32 atoms, and the valence electrons relaxed (ΔSCF)", "program": "dft", "known_error": "In our tests without moments, this calculation in HSE06 put 15 measured lines of elements past Ti too low by 0.4 to 2.8 eV, so only differences between one element's crystals should be set against measurements."}, "notes": ["The hole leaves the supercell charged. The DFT code adds 0.24 eV for its periodic images, with the electrons' permittivity of 6.2 to 12.0 that it gives in r²SCAN.", "Counted from the valence band's top, an energy tells as much of that top as of the atom's charge, and a spectrum that is counted from the Fermi level would lie higher.", "The energies are the calculation's own, with no measured line to set their scale. In the supercell, the DFT code's search for a lower state of the electrons was off. Satellites, vibrations and surfaces are left out.", "The remaining notes are on the crystal's structure and ground state.", "With spin–orbit coupling a gap in r²SCAN+rVV10 is usually too narrow, so it needn't be nearer the real one than the gap without."], "caution": "The crystal's structure or ground state is in some doubt; see the notes after the results.", "structure": {"cell": {"a": 5.404, "b": 3.726, "c": 9.463, "beta": 97.66}, "sites": [["Hf", "2e", 0.2139, 0.25, 0.3435], ["Se", "2e", 0.047, 0.25, 0.8259], ["Se", "2e", 0.6118, 0.25, 0.8307], ["Se", "2e", 0.7372, 0.25, 0.4469]], "relaxed_in": "r²SCAN+rVV10", "starting_structure": "a calculated one from the Materials Project"}, "values": {"binding_energy_from_the_valence_band_top_eV": 15.13, "counted_from": "the valence band's top"}, "ground_state": {"method": "r²SCAN+rVV10", "program": "dft", "energy_above_hull_meV_per_atom": 0, "magnetic_order": "none"}, "notes_on_the_results": {"notes": ["The same calculation in plain r²SCAN gives 15.92 eV. Part of that difference is the core's own, and alike in all of the element's crystals.", "The remaining notes are on the crystal's structure and ground state.", "At its size, the gap in r²SCAN+rVV10 is typically 20 to 40% too narrow, by our tests, and can be under half the real one."]}, "run_times": {"this_property": ["HSE06 single point (8 atoms, 48 k-points): 42 s on 16 vCPUs (AMD EPYC).", "r²SCAN DFPT permittivity and Born charges with their ground state (8 atoms, 180 k-points, 1,728-point k-mesh for the field's response in a reduced basis): 15 min on 16 vCPUs (AMD EPYC).", "pydefect, image-charge correction: 2 s on 4 vCPUs (Intel Xeon).", "HSE06 ΔSCF core-level binding energy from a ground state and a spin-polarised core-hole run (32 atoms, 12 k-points): 11 min on 32 vCPUs (AMD EPYC).", "r²SCAN+rVV10 single point (8 atoms, 48 k-points): 13 s on 4 vCPUs (Intel Xeon).", "r²SCAN single point (8 atoms, 48 k-points): 6 s on 4 vCPUs (AMD EPYC).", "r²SCAN ΔSCF core-level binding energy from a ground state and a spin-polarised core-hole run (32 atoms, 12 k-points): 75 s on 16 vCPUs (AMD EPYC).", "Together these used 10 vCPU-hours."]}}